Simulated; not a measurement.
{"formula": "Cu2GaF6", "space_group": "Pnnm", "property": "surface energy and work function", "of": {"face": "(1 0 0)", "termination": "2 F, with F at 0.28 Å beneath it as cut"}, "method": {"name": "r²SCAN on a slab", "program": "dft", "known_error": "In our r²SCAN tests on four faces of Fe and Ni, work functions were 0.25 to 1.0 eV too low, and Fe's mean surface energy matched measurement; other magnets' are untested."}, "notes": ["The slab was started in the crystal's magnetic order, and no other was tried at the face.", "The surface stress is rough: in our test on one face of a metal, it went from 0.8 to 1.9 N/m with the mesh and the thickness.", "The moments are sizes, for each element's outermost atoms, however deep those lie. Each is within a sphere whose radius is about 0.4 of its atom's shortest bond, so a change in that bond at the face changes the value by that alone.", "The cut parts a slightly buckled plane of atoms, and a face that ends in the whole plane can have very different values.", "The cut breaks 8.6 Cu–F (1.98 Å) bonds per nm², for the two new faces together.", "The slab is bare and stoichiometric. A learned potential (PET-OMat) chose its cut and starting positions, from which r²SCAN relaxed it. A reconstruction may have been missed, and no other thickness was tried.", "The remaining notes are on the crystal's structure and ground state.", "r²SCAN can choose the wrong magnetic order, or give one to a crystal that really has none."], "caution": "Some of these results are doubtful; see the notes after them.", "values": {"surface_energy_J_per_m2": 0.27, "work_function_eV": 5.79, "tensile_surface_stress_averaged_over_directions_N_per_m": 0.6, "outer_atoms_move_out_from_slab_middle_A": {"F": -0.37}, "moment_within_spheres_of_topmost_atoms_μB": {"Cu": 0.42}, "their_moment_within_spheres_in_the_crystal_μB": {"Cu": 0.43}}, "structure": {"cell": {"a": 4.852, "b": 5.465, "c": 8.558}, "sites": [["Cu", "4e", 0, 0, 0.1898], ["Ga", "2c", 0, 0.5, 0], ["F", "4g", 0.1745, 0.1847, 0], ["F", "8h", 0.2326, 0.6299, 0.1565]], "relaxed_in": "r²SCAN", "starting_structure": "a calculated one from the Alexandria database", "slab": {"atoms": 54, "thickness_A": 14.6, "surface_cell": {"a": 5.46, "b": 8.56, "gamma": 90.0}}}, "ground_state": {"method": "r²SCAN", "program": "dft", "energy_above_hull_meV_per_atom": 73, "magnetic_order": "ferromagnetic", "kind_of_order_is_decided_in_this_method": false}, "notes_on_the_results": {"notes": ["The atoms of so soft a crystal can stay where the learned potential left them, with forces under the limit, so the outer atoms' moves are unsure.", "Another cut of this face gives 0.37 J/m².", "The remaining notes are on the crystal's structure and ground state.", "The magnetic order is undecided, since the lowest states are too close to rank with confidence.", "Without a U, the gap in r²SCAN of a compound with moments on an open d shell can be several times too narrow."]}, "run_times": {"this_property": ["The learned potential PET-OMat, first guess at the structure, which DFT may not use (18 atoms): 10 s on 4 vCPUs (AMD EPYC).", "The learned potential PET-OMat, screening and relaxations of candidate slabs, 3 runs (at most 96 atoms): from 59 s (1 face) to 4.2 min (13 faces) on 16 vCPUs (Intel Xeon), summing to 7.2 min.", "r²SCAN relaxation in a fixed cell, 5 runs (spin-polarised, cell with vacuum, 5 steps): from 59 s (54 atoms, 28 k-points) to 4.2 min (54 atoms, 35 k-points) on 16 vCPUs, summing to 13 min.", "r²SCAN single point, 8 runs (spin-polarised): from 53 s (18 atoms, 980 k-points) to 5.0 min (36 atoms, 120 k-points, cell with vacuum) on 16 vCPUs, summing to 21 min.", "Together these used 11 vCPU-hours.", "These runs were for 5 cuts of its faces together."]}}